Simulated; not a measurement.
{"formula": "Sm(SO4)(OH)", "space_group": "P2_1/c", "property": "elastic stiffness", "method": {"name": "r²SCAN, from the stresses under strains of about 1% with the atoms relaxed, at 0 K", "program": "our DFT code", "known_error": "In our tests of r²SCAN on semiconductors and insulators without moments, the bulk modulus was typically 6% from the measured one (167 crystals), and the shear modulus 4%, mostly too high (57)."}, "notes": ["The constants are the independent ones, in Voigt's notation, with x along a and y in the plane of a and b.", "The first three moduli are a polycrystal's, as Hill's means of Reuss's and Voigt's bounds, and they give the sound speeds and the Debye temperature. The hydrostatic bulk modulus is a single crystal's, in the limit of zero pressure. The minimum conductivity is Cahill's estimate of what vibrations alone would carry in the same solid fully disordered, at high temperature, and isn't the crystal's.", "An elastically stable crystal can still have unstable vibrations.", "With 4f held in the core, any softening from those electrons' order or their response to a strain is left out. In our tests on 19 such crystals of trivalent lanthanides, eight of them elements, the bulk modulus was typically 4% from the measured one.", "The remaining notes are on the crystal's structure and ground state.", "Sm is calculated as trivalent, with its 4f electrons held in the core, so their moment and levels are left out. Its PAW file is pslibrary's, regenerated with an added f projector that was set by agreement with VASP.", "Sm's empty 4f level may really lie below the conduction band, and narrow the gap.", "The gap in r²SCAN is usually too narrow, unless a real 4f level lies inside it."], "caution": "Some of these results are doubtful; see the notes after them.", "structure": {"cell": {"a": 4.442, "b": 12.347, "c": 6.966, "beta": 111.25}, "sites": [["Sm", "4e", 0.165, 0.0629, 0.302], ["H", "4e", 0.2113, 0.6542, 0.9774], ["S", "4e", 0.4087, 0.1466, 0.8891], ["O", "4e", 0.1978, 0.0686, 0.9498], ["O", "4e", 0.2318, 0.2483, 0.8228], ["O", "4e", 0.2357, 0.5837, 0.0429], ["O", "4e", 0.295, 0.6655, 0.4344], ["O", "4e", 0.4757, 0.0978, 0.7152]], "relaxed_in": "r²SCAN", "starting_structure": "a measured one from the Crystallography Open Database"}, "values": {"bulk_modulus_GPa": 93.9, "shear_modulus_GPa": 38.9, "young_modulus_GPa": 103, "poisson_ratio": 0.32, "elastically_stable": true, "elastic_constants_GPa": {"C11": 160, "C12": 48.9, "C13": 86.7, "C22": 174, "C23": 70.3, "C33": 107, "C44": 39.3, "C55": 68.4, "C66": 40.0, "C15": -0.1, "C25": 11.1, "C35": -6.6, "C46": 18.1}, "density_g_per_cm3": 4.91, "hydrostatic_bulk_modulus_GPa": 93.0, "bulk_modulus_bounds_GPa": [93.0, 94.8], "shear_modulus_bounds_GPa": [32.6, 45.2], "universal_anisotropy_index": 1.9, "bulk_over_shear_modulus": 2.41, "young_moduli_along_x_y_z_GPa": [88.5, 124, 46.8], "linear_compressibilities_along_x_y_z_per_TPa": [2.38, 2.82, 5.56], "longitudinal_sound_speed_km_per_s": 5.45, "transverse_sound_speed_km_per_s": 2.81, "mean_sound_speed_km_per_s": 3.15, "debye_temperature_K": 420, "minimum_lattice_thermal_conductivity_W_per_m_K": 1.2}, "ground_state": {"method": "r²SCAN", "program": "our DFT code", "energy_above_hull_meV_per_atom": 0, "magnetic_order_without_4f_moments": "none"}, "notes_on_the_results": {"notes": ["The crystal is so anisotropic that its polycrystal's shear modulus, and what follows from that, is only a rough guide."]}, "run_times": {"this_property": ["Our DFT code, r²SCAN relaxation in a fixed cell for the elastic constants, 9 runs (32 atoms, 60 k-points): from 16 s (3 steps) to 36 s (6 steps) on 16 vCPUs (AMD EPYC), summing to 3.9 min."]}}